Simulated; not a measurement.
{"formula": "Cs3Rb2PuO6", "space_group": "C2/m", "property": "orbital make-up of the electronic states", "method": {"name": "r²SCAN+U (U = 1 eV on Pu), with Löwdin's projections of the states", "program": "dft", "known_error": "We haven't tested it with a U on an f shell, and without a U another choice of orbitals often changes a share by 10 to 60% of itself, and typically moves a centre by 0.1 eV, or by 0.3 for an early metal's d and 0.7 for a metal's p."}, "notes": ["The DFT code projects the states on free atoms' orbitals, made orthogonal by Löwdin's method, and our own script averages over energy, so counts and shares are approximate.", "A shell's centre is the mean energy of the middle 80% of its filled states, over all its element's atoms, and its marks are the means around their 10% and 90% points. Its count includes its share of the bonds, so a formally empty shell has one too.", "What a shell has below the lowest energy that is counted, as in the 2s bands of N, O and F, is left out, so its count can be short.", "Energies are from the valence-band top, and states are counted down to −12 eV, or −17 for Cs 5p and Rb 4p. A shell may have gaps between its marks, so its centre is a mean and needn't be a level. Weight in a distant band can pull a mark far out, and the centre too.", "The U lowers the filled states of the shell that it acts on and raises the empty ones, so these figures depend on its size.", "In reality the 5f states of Pu are much changed by spin–orbit coupling and by correlation, which are left out, so their figures are only a rough guide.", "The shares of the highest filled and the lowest empty state are means over any states that are degenerate with them. Those within 0.3 eV can differ, since a flatter band nearby can outweigh that state.", "The rest of the states lies in shells that aren't named, such as most elements' outer s, or in no orbital, as between the atoms. Most metals' empty p shells aren't projected on, so their neighbours' counts and shares take in part of that weight.", "The empty d shell of Cs isn't projected on, so the other atoms' shares take in part of that weight.", "The d shell of Pu is wide enough to take in part of the neighbours' states, so its weight in the filled states can be too high.", "These states are calculated without spin–orbit coupling, which would split Cs 5p and Rb 4p.", "The remaining notes are on the crystal's structure and ground state.", "With spin–orbit coupling a gap in r²SCAN+U is usually too narrow, so it needn't be nearer the real one than the gap without.", "r²SCAN+U can choose the wrong magnetic order, or give one to a crystal that really has none."], "caution": "The crystal's structure or ground state is in some doubt; see the notes after the results.", "values": {"filled_shells": {"Cs 5p": {"electrons_per_atom": 5.9, "centre_eV": -7.85, "lower_mark_eV": -8.6, "upper_mark_eV": -7.2}, "Rb 4p": {"electrons_per_atom": 6.0, "centre_eV": -9.74, "lower_mark_eV": -10.0, "upper_mark_eV": -9.4}, "Pu 6d": {"electrons_per_atom": 1.7, "centre_eV": -2.43, "lower_mark_eV": -5.3, "upper_mark_eV": -2.1}, "Pu 5f": {"electrons_per_atom": 4.7, "centre_eV": -1.44, "lower_mark_eV": -2.1, "upper_mark_eV": -0.6}, "O 2p": {"electrons_per_atom": 4.8, "centre_eV": -1.38, "lower_mark_eV": -2.6, "upper_mark_eV": -0.2}}, "shares_within_0.3_eV_of_the_valence_band_top_percent": {"O 2p": 88, "Pu 5f": 4, "the rest": 8}, "shares_within_0.3_eV_of_the_conduction_band_bottom_percent": {"Pu 5f": 76, "O 2p": 20, "the rest": 4}, "shares_of_the_highest_filled_state_percent": {"O 2p": 84, "Pu 5f": 5, "the rest": 11}, "shares_of_the_lowest_empty_state_percent": {"Pu 5f": 76, "O 2p": 17, "the rest": 7}, "other_spins_edge_below_the_valence_band_top_eV": 0.04, "other_spins_edge_above_the_conduction_band_bottom_eV": 0.25, "top_and_bottom_have_opposite_spins": true}, "structure": {"cell": {"a": 6.858, "b": 11.823, "c": 6.868, "beta": 108.78}, "sites": [["Cs", "2a", 0, 0, 0], ["Cs", "4g", 0, 0.3293, 0], ["Rb", "4h", 0, 0.166, 0.5], ["Pu", "2d", 0, 0.5, 0.5], ["O", "4i", 0.3222, 0, 0.6875], ["O", "8j", 0.1802, 0.3798, 0.6782]], "relaxed_in": "r²SCAN+U (U = 1 eV on Pu)", "starting_structure": "a calculated one from the Alexandria database"}, "ground_state": {"method": "r²SCAN+U", "program": "dft", "energy_above_hull_meV_per_atom": 0, "magnetic_order": "ferromagnetic", "kind_of_order_is_decided_in_this_method": false}, "notes_on_the_results": {"notes": ["The highest energy at which Cs 5p holds most of the states is −7.19 eV, and the next band begins 4.20 eV above that. The highest energy at which Rb 4p holds most of the states is −9.44 eV, and the next band begins 0.60 eV above that.", "The remaining notes are on the crystal's structure and ground state.", "The ground state's moments on plutonium are the spins alone, without the orbital moments that spin–orbit coupling brings. The real moments on plutonium, and their order, may be quite different, or they may vanish.", "The magnetic order is undecided, since the lowest states are too close to rank with confidence.", "The electrons with a U may settle in several states, and this is the lowest that a search found in this cell."]}, "run_times": {"this_property": ["r²SCAN+U single point with density of states (12 atoms, 100 k-points, 900-point k-mesh for the density of states, spin-polarised): 1.8 min on 16 vCPUs (Intel Xeon)."]}}